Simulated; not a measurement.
{"series": "N in place of O, in a stack of monoclinic HfO₂(010) between Mo(110) electrodes with 5.6 more O per nm², by its depth", "what_changes": "its depth", "about": "These values are gathered from the members' own records, and the series may have further members that aren't given here. A pair of members is compared in the methods that have both. The methods disagree on it if two put it in opposite orders, each by more than any stated margin, and it's otherwise too close to tell if one is within that margin. Signs are counted likewise. A percentage is null where the mean size is within the margin. Agreement between methods doesn't show that they're right.", "quantities": [{"quantity": "the formation energy at the electrode's Fermi level, with atoms from their elements, in eV", "methods_and_checks": ["Plane-wave PAW DFT, with waves that fade out about a cutoff of 510 eV and end at 561, a shifted 2×2×1 k-mesh and 0.2 eV of Gaussian smearing, extrapolated to none. The meta-GGA r²SCAN relaxed all the atoms, and so did the screened hybrid HSE06 for a defect that was put over 3.5 Å into the oxide. The other values, with the meta-GGA LAK's and the GGA PBEsol's, are single points on r²SCAN's structures. Each functional's last run had a search for lower electronic states, and a free spin unless a note says otherwise. A hybrid gives the oxide the widest gap of these, and is the least suited to the metal. Against 10 measured barriers for electrons, in stacks with stoichiometric interfaces, HSE06 was 1.34 eV off on average (42% of their size), mostly too low. That failed our check, as it did no better between like cases than predicting no change. Against 8 measured barriers for electrons, in stacks with oxidised interfaces, HSE06 was 0.80 eV off on average (25% of their size), mostly too low. That failed our check, as it did no better between like cases than predicting no change. A defect's shift of the barrier had the measured sign in 9 of 9 cases in HSE06, as a median over sites, though 7 of those medians were under 0.1 eV. No formation energy or size of a shift was checked. The cell is neutral, so any charge on the defect comes from the electrodes, whose Fermi level sets it. Every value is for this cell's 9.4 × 10¹³ defects per cm², with no correction to a lone defect. Inside the oxide that density favours smaller charges, lowers a positive defect's levels and raises a negative one's. No value has vibrations or temperature."], "members": [{"member": "1.7 Å from the electrode's outer plane at interface 1, where O79 had two Hf and one Mo", "HSE06": 3.01, "LAK": 3.1, "r²SCAN": 3.06, "PBEsol": 2.88}, {"member": "4.5 Å from the electrode's outer plane at interface 1, in the monoclinic HfO₂, where O106 had three Hf", "HSE06": 3.62, "LAK": 3.72, "r²SCAN": 3.58}, {"member": "7.3 Å from the electrode's outer plane at interface 1, in the monoclinic HfO₂, where O129 had three Hf", "note": "Its charge state is −1 in HSE06, LAK and r²SCAN.", "HSE06": 3.78, "LAK": 3.87, "r²SCAN": 3.74}, {"member": "9.9 Å from the electrode's outer plane at interface 1, in the monoclinic HfO₂, where O154 had three Hf", "note": "Its charge state is −1 in HSE06, LAK and r²SCAN.", "HSE06": 3.73, "LAK": 3.84, "r²SCAN": 3.69}], "agreement": {"margin": 0.05, "all methods": {"on_each_member's_sign": {"agree": 4, "disagree": 0}, "on_each_pair's_order": {"agree": 5, "disagree": 0, "too_close_to_tell": 1}}, "LAK against HSE06": {"on_each_member's_sign": {"agree": 4, "disagree": 0}, "on_each_pair's_order": {"agree": 5, "disagree": 0, "too_close_to_tell": 1}, "mean_difference": 0.0975, "mean_absolute_difference_as_percent_of_the_mean_size": 2.8, "mean_absolute_difference_in_changes_between_members_as_percent_of_their_mean_size": 2.9}, "r²SCAN against HSE06": {"on_each_member's_sign": {"agree": 4, "disagree": 0}, "on_each_pair's_order": {"agree": 5, "disagree": 0, "too_close_to_tell": 1}, "mean_difference": -0.0175, "mean_absolute_difference_as_percent_of_the_mean_size": 1.2, "mean_absolute_difference_in_changes_between_members_as_percent_of_their_mean_size": 11.2}}}, {"quantity": "the shift of the electron barrier at the nearer interface, in eV", "methods_and_checks": ["Plane-wave PAW DFT, with waves that fade out about a cutoff of 510 eV and end at 561, a shifted 2×2×1 k-mesh and 0.2 eV of Gaussian smearing, extrapolated to none. The meta-GGA r²SCAN relaxed all the atoms, and so did the screened hybrid HSE06 for a defect that was put over 3.5 Å into the oxide. The other values, with the meta-GGA LAK's and the GGA PBEsol's, are single points on r²SCAN's structures. Each functional's last run had a search for lower electronic states, and a free spin unless a note says otherwise. A hybrid gives the oxide the widest gap of these, and is the least suited to the metal. Against 10 measured barriers for electrons, in stacks with stoichiometric interfaces, HSE06 was 1.34 eV off on average (42% of their size), mostly too low. That failed our check, as it did no better between like cases than predicting no change. Against 8 measured barriers for electrons, in stacks with oxidised interfaces, HSE06 was 0.80 eV off on average (25% of their size), mostly too low. That failed our check, as it did no better between like cases than predicting no change. A defect's shift of the barrier had the measured sign in 9 of 9 cases in HSE06, as a median over sites, though 7 of those medians were under 0.1 eV. No formation energy or size of a shift was checked. The cell is neutral, so any charge on the defect comes from the electrodes, whose Fermi level sets it. Every value is for this cell's 9.4 × 10¹³ defects per cm², with no correction to a lone defect. Inside the oxide that density favours smaller charges, lowers a positive defect's levels and raises a negative one's. No value has vibrations or temperature."], "members": [{"member": "1.7 Å from the electrode's outer plane at interface 1, where O79 had two Hf and one Mo", "HSE06": 0.05, "LAK": 0.04, "r²SCAN": 0.05, "PBEsol": 0.04}, {"member": "4.5 Å from the electrode's outer plane at interface 1, in the monoclinic HfO₂, where O106 had three Hf", "HSE06": 0.36, "LAK": 0.36, "r²SCAN": 0.35}], "agreement": {"margin": 0.02, "all methods": {"on_each_member's_sign": {"agree": 2, "disagree": 0}, "on_each_pair's_order": {"agree": 1, "disagree": 0}}, "LAK against HSE06": {"on_each_member's_sign": {"agree": 2, "disagree": 0}, "on_each_pair's_order": {"agree": 1, "disagree": 0}, "mean_difference": -0.005, "mean_absolute_difference_as_percent_of_the_mean_size": 2.4, "mean_absolute_difference_in_changes_between_members_as_percent_of_their_mean_size": 3.2}, "r²SCAN against HSE06": {"on_each_member's_sign": {"agree": 2, "disagree": 0}, "on_each_pair's_order": {"agree": 1, "disagree": 0}, "mean_difference": -0.005, "mean_absolute_difference_as_percent_of_the_mean_size": 2.4, "mean_absolute_difference_in_changes_between_members_as_percent_of_their_mean_size": 3.2}}}]}